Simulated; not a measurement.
{"formula": "ZrO2", "space_group": "P4_2/nmc", "property": "point defect", "of": {"defect": "Ba on Zr's site"}, "method": {"name": "r²SCAN supercell at one k-point, searched from several starting structures in PBEsol, corrected for its size, and set against HSE06's band edges", "program": "VASP 6.6.1, with our DFT code for the band edges and the permittivity, and pydefect 0.10.1 for the correction", "known_error": "This sort of defect wasn't checked systematically, but donors' levels deeper than 0.1 eV were 0.4 eV from measured ones on average, and anion vacancies' 0.6 eV; formation energies were 0.5 eV off for Schottky and Frenkel pairs, nearly all in halides, and a like calculation of neutral oxygen vacancies was 0.8 eV off."}, "notes": ["Charges from 0 to −2 were calculated, in a supercell of 60 atoms whose images lie 9.6 Å apart. There, at one mean-value k-point, away from Γ, VASP relaxed twelve defect structures with PBEsol, and then, with r²SCAN, the best at each charge that the defect held. A relaxation stops, often at its first step in the second functional, once it is predicted to gain under 4 meV more in the first or 8 meV in the second, and that gain is counted. One that runs out of steps may have up to 50 meV left. The size correction (after Kumagai and Oba) uses a static permittivity of 18 to 75 by axis.", "This Ba has no valence electron left to give once the defect's charge is −2, so at 0 the further holes are on the host's atoms. Only the nearest neighbours are listed, so longer bonds may be left out.", "The remaining notes are on the crystal's structure and ground state.", "The gap in r²SCAN is typically 20 to 30% too narrow, by our tests."], "caution": "Some of these results are doubtful; see the notes after them.", "values": {"stable_charges": null, "transition_levels": null}, "structure": {"origin_choice": 2, "cell": {"a": 3.601, "c": 5.228}, "sites": [["Zr", "2a", 0.75, 0.25, 0.75], ["O", "4d", 0.25, 0.25, 0.0532]], "relaxed_in": "r²SCAN", "starting_structure": "a calculated one from the Materials Project"}, "ground_state": {"method": "r²SCAN", "program": "our DFT code", "energy_above_hull_meV_per_atom": 27, "magnetic_order": "none"}, "notes_on_the_results": {"notes": ["The band edges are HSE06's, by our DFT code, 5.7 eV apart. Aligned by the mean electrostatic potential, HSE06's valence-band top lies 0.73 eV below r²SCAN's, and its conduction-band bottom 0.39 eV above r²SCAN's, whose gap is 4.59 eV with the supercell's settings. Unless it is said below, a deep level stays put while those edges move, so its depth changes by that edge's shift.", "The defect's levels aren't settled, since at a charge of 0 the whole cell rearranged. Started from the same rearrangement, the perfect supercell gains nothing that matters in PBEsol, so the rearrangement is the defect's own, and reaches too far for this cell.", "The study goes on without counting those runs of the defect, so none of the numbers below is settled. As the Fermi level rises through the gap, the defect's charge goes from 0 to −1, then −2. (0/−1) lies 0.60 eV above the valence-band top and 5.10 eV below the conduction-band bottom. (−1/−2) lies 1.18 eV above the valence-band top and 4.53 eV below the conduction-band bottom.", "At a charge of −2, it has 8 O at 2.47 to 2.58 Å, where Zr had 8 O at 2.07 to 2.40 Å. At a charge of −1, with one unpaired electron and 83% of the atoms' spin on two O, it has 8 O at 2.48 to 2.61 Å, where Zr had 8 O at 2.07 to 2.40 Å, and one O atom has moved 0.7 Å away from the defect's site. At a charge of 0, it has 8 O at 2.44 to 2.61 Å, where Zr had 8 O at 2.07 to 2.40 Å, and one O atom has moved 1.7 Å off its site, and two O have formed a bond of 1.51 Å.", "Formation energy, not settled: 3.04 eV with the Fermi level in mid-gap (6.96 eV at the valence-band top and −2.67 eV at the conduction-band bottom), under the conditions of growth that favour the defect most, with chemical potentials, counted from the elements at 0 K, of −5.73 eV for Ba and −8.95 eV for Zr, in equilibrium with O₂ gas at 1000 K and 1 bar and solid BaZrO₃ from the Materials Project. Where the energy is below zero, the defect would form until it had moved the Fermi level.", "At a charge of −1 the defect can capture an electron from the conduction-band bottom, which frees 4.53 eV. Its luminescence isn't settled, since its levels aren't, so these numbers are only for information. The atoms then move, by 5.3 amu^½ Å in mass-weighted distance, and give 1.76 eV to phonons, so the emission peaks at 2.76 eV. Of that relaxation, 0.41 eV is the correction for the cell's size, mostly for the ions' polarisation beyond it. The motion and its forces are only those within the cell. By the forces that set off that motion, the phonons' mean energy is 54 meV, and so the Huang–Rhys factor is 33. That makes the band 0.72 eV wide at half its height in the cold, and 0.82 eV at 300 K. The two states' parabolas cross 1.1 eV up, which is the classical barrier to capture without light. Any error in HSE06's gap passes into these energies.", "At a charge of 0 at least one starting structure didn't settle, or rearranged the whole cell, and is left out. No run was made at a positive charge, since the search stops where PBEsol shows no level of the defect's own for more holes, so such a state isn't ruled out.", "These further numbers aren't settled. Another state at a charge of 0 isn't counted, since the whole cell rearranged. If it is counted, then by r²SCAN's own states, at 0, −1 and −2, (0/−2) lies 1.19 eV above the valence-band top.", "No functional gave this defect settled charges or levels, so there are none to compare. The defect wasn't calculated in DD-RSH-CAM.", "Across a series of dopants on Zr's site in this crystal, r²SCAN, HSE06 and DD-RSH-CAM mostly agree on the trend of the levels that all three give as values. Among 11 dopants, 37 pairs of those levels have the same charges and lie at least 5% of the gap apart in some functional, and all three put 35 of these pairs in the same order. That leaves out any level that one of them doesn't settle, on which they may agree less. On whether a dopant can turn positive, negative, both or neither anywhere in the gap, they agree for 9 of the 9 whose stable charges all three give.", "The remaining notes are on the crystal's structure and ground state.", "The crystal lies 27 meV per atom above another structure of this formula, a measured one (COD 2300296) in space group P2_1/c."]}, "run_times": {"this_property": ["Our DFT code, r²SCAN single point (6 atoms, 150 k-points): 6 s on 4 vCPUs (Intel Xeon).", "Our DFT code, HSE06 single point with band energies (6 atoms, 72 k-points, bands at 4 k-points): 11 s on 16 vCPUs (AMD EPYC).", "Our DFT code, r²SCAN single point with band energies (6 atoms, 256 k-points, bands at 4 k-points): 9 s on 4 vCPUs (Intel Xeon).", "Our DFT code, r²SCAN DFPT Γ-point phonons, permittivity and Born charges with their ground state (6 atoms, 150 k-points, further k-points of its own for the field's response): 19 s on 4 vCPUs (AMD EPYC).", "pydefect, finite-size charge corrections, 18 runs: 2 to 4 s each on 4 vCPUs (AMD EPYC), summing to 41 s.", "Its runs, timed or not, include those on the perfect crystal, and any on an element, but not those behind its hull of competing phases."]}}